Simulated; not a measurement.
{"material": "amorphous Sb₃₃Ge₃₁S₃₆", "nominal_atomic_percent": {"Ge": 31.0, "S": 36.0, "Sb": 33.0}, "how_its_cells_were_made": "A learned potential (a NEP) cooled 6 melts of about 100 atoms (starting temperature 1200 K) at 0.7 K/ps, under 0.3 GPa, and another, PET-MAD, annealed them. VASP, in r²SCAN+rVV10 without spin, then relaxed each glass's atoms and volume at 0 K. The melts were cooled under a load, which was chosen to bring six trial glasses near their measured densities. So fast a quench leaves more disorder than a real glass has, and the composition may really crystallise or unmix.", "cell": "Number 3 of 6. One cell's values scatter about the glass's.", "atoms_in_the_cell": {"Ge": 30, "S": 35, "Sb": 32}, "structure": {"method": "A learned potential's quench, last relaxed in r²SCAN+rVV10 by our DFT code.", "cubic_cell_side_angstrom": 13.714, "positions_angstrom": {"Ge": [[3.01, 10.73, 3.85], [13.09, 8.31, 12.97], [2.07, 6.29, 11.62], [8.79, 1.51, 2.84], [12.79, 10.15, 5.74], [2.16, 10.75, 7.64], [12.04, 1.72, 4.63], [4.64, 4.74, 9.47], [10.41, 10.77, 6.54], [13.7, 5.74, 3.24], [12.77, 3.43, 10.74], [4.54, 12.62, 6.09], [4.67, 12.35, 10.14], [10.31, 4.77, 3.42], [3.6, 4.02, 5.15], [1.54, 9.57, 9.7], [5.92, 2.71, 13.01], [9.44, 2.59, 13.65], [2.13, 2.61, 13.09], [6.12, 6.93, 7.01], [6.94, 9.42, 0.2], [6.99, 4.68, 6.85], [13.45, 11.11, 10.36], [12.69, 1.9, 7.07], [7.37, 12.86, 1.18], [7.28, 6.5, 11.66], [11.64, 7.11, 5.57], [6.71, 0.3, 7.83], [1.44, 3.92, 11.14], [12.68, 2.22, 2.2]], "S": [[4.23, 6.61, 8.22], [10.71, 1.14, 1.39], [8.51, 3.62, 1.82], [5.11, 2.72, 1.49], [13.52, 8.17, 6.53], [7.66, 0.88, 13.39], [1.9, 12.62, 3.77], [12.52, 4.95, 5.09], [6.19, 11.52, 13.5], [11.86, 0.07, 8.08], [6.58, 11.97, 7.02], [8.54, 1.39, 7.31], [5.04, 1.44, 6.74], [12.29, 3.65, 8.46], [3.26, 12.7, 8.25], [9.09, 12.39, 9.78], [8.94, 9.14, 5.75], [0.34, 11.72, 6.81], [8.09, 6.19, 0.06], [7.05, 6.12, 3.64], [5.09, 10.88, 3.06], [1.17, 1.61, 6.66], [6.57, 3.79, 8.87], [3.55, 10.01, 5.99], [11.97, 13.2, 4.41], [12.14, 4.39, 1.79], [9.18, 4.84, 6.57], [1.95, 9.07, 2.84], [5.13, 8.23, 0.85], [9.96, 2.62, 4.54], [3.37, 6.13, 4.36], [6.08, 0.41, 9.95], [12.19, 7.74, 3.11], [3.98, 1.65, 12.17], [0.99, 6.81, 13.58]], "Sb": [[3.13, 4.19, 1.29], [1.02, 7.03, 9.26], [10.82, 10.52, 9.73], [10.37, 8.44, 13.36], [1.99, 2.69, 3.43], [8.86, 9.04, 2.06], [4.74, 5.45, 12.0], [2.93, 12.58, 12.19], [9.97, 6.39, 8.28], [3.13, 9.62, 11.81], [12.35, 0.93, 11.81], [8.05, 8.54, 7.98], [7.69, 9.14, 11.33], [5.83, 13.22, 3.45], [12.25, 7.6, 10.5], [6.08, 2.96, 5.01], [13.35, 9.95, 3.02], [0.42, 0.74, 0.33], [3.34, 0.39, 2.22], [9.91, 0.9, 9.36], [5.32, 7.62, 4.56], [9.77, 11.72, 1.89], [5.22, 9.74, 9.87], [9.61, 12.54, 4.7], [2.91, 2.77, 9.27], [9.0, 4.76, 10.46], [11.34, 5.34, 12.01], [0.86, 13.54, 10.24], [1.71, 4.05, 7.06], [6.01, 5.97, 1.37], [10.78, 11.22, 12.64], [13.61, 10.91, 13.07]]}}, "density": {"method": "The volume that VASP's r²SCAN+rVV10 gave after the learned potential's quench.", "known_error": "It was about 4% under the measured density in 32 chalcogenide glasses and films.", "g_per_cm3": 4.63}, "thermal_conductivity": {"method": "Calculated by the harmonic theory of Allen and Feldman, in r²SCAN+rVV10 without spin, by our plane-wave PAW DFT code. That relaxed the cell's atoms again at its volume, to 0.003 eV/Å, and found its force constants by perturbation theory, at 300 eV and Γ. They were interpolated to 4×4×4 wavevectors. The long-ranged forces of the Born charges are left out in this cell, and the levels there are smeared by 0.05 eV. A mode's diffusivity sums its couplings to the others by the heat flux, and we gave that sum's delta function a Gaussian's standard deviation of 0.49 meV, which is four spacings of the lower half of the modes. The modes have Bose–Einstein statistics, and the structure is frozen at every temperature. Anharmonicity, the long free paths of sound waves, any electrons' heat and a film's interfaces are left out.", "known_error": "It usually reads low, and it failed its check on changes. For about 35 chalcogenide glasses and films at room temperature, it gave a median of about 0.75 of the measured value, and 0.6 to 1.15 for eight in ten. Most bulk selenides read about 0.7, as did Ge₂Sb₂Te₅, the best-measured film, while one laboratory's films and two Te-rich glasses mostly read high. It followed the changes among bulk Ge–Ga–Se glasses, but among like tellurides it did worse than assuming none. Other temperatures are unchecked, and many such glasses soften or crystallise below 600 K.", "at_300_k_w_per_m_k": 0.18, "along_x_y_and_z_at_300_k_w_per_m_k": [0.182, 0.184, 0.173], "by_temperature_w_per_m_k": {"100 K": 0.16, "150 K": 0.171, "200 K": 0.176, "250 K": 0.178, "300 K": 0.18, "400 K": 0.181, "500 K": 0.182, "600 K": 0.182}, "notes_on_the_results": {"cautions": ["Its response to a field was very uneven, or off by over 10% by the program's estimate, so it was run again without the field."]}}, "run_times": ["r²SCAN+rVV10 relaxation, perturbation theory with a field and Allen–Feldman sums in our DFT code (97 atoms): 700 s on 16 vCPUs (AMD EPYC).", "r²SCAN+rVV10 relaxation, perturbation theory and Allen–Feldman sums in our DFT code (97 atoms): 688 s on 16 vCPUs (AMD EPYC)."]}